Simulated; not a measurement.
{"formula": "Ti5NbIn2", "space_group": "I4/mmm", "property": "orbital make-up of the electronic states", "method": {"name": "r²SCAN, with Löwdin's projections of the states", "program": "our DFT code", "known_error": "In our tests on 61 crystals, our DFT code and VASP agreed within 0.05 eV on a centre and 1 point on a share nine times in ten, but another choice of orbitals often changes a share by 10 to 60% of itself, and typically moves a centre by 0.1 eV, or by 0.3 for an early metal's d and 0.7 for a metal's p."}, "notes": ["Our DFT code projects the states on free atoms' orbitals, made orthogonal by Löwdin's method, and our own script averages over energy, so counts and shares are approximate.", "A shell's centre is the mean energy of the middle 80% of its filled states, over all its element's atoms, and its marks are the means around their 10% and 90% points. Its count includes its share of the bonds, so a formally empty shell has one too.", "Energies are from the Fermi level, and states are counted down to −17 eV. A shell may have gaps between its marks, so its centre is a mean and needn't be a level. Weight in a distant band can pull a mark far out, and the centre too.", "Densities of states are of both spins, and are converged to about 5%, except beside narrow peaks and in dips. Those at the Fermi level are averaged over about 0.1 eV, so beside a steep edge they take in its tail.", "The rest of the states lies in shells that aren't named, such as most elements' outer s, or in no orbital, as between the atoms. Most metals' empty p shells aren't projected on, so their neighbours' counts and shares take in part of that weight.", "These states are calculated without spin–orbit coupling, which would split In 5p.", "The remaining notes are on the crystal's structure and ground state.", "r²SCAN can give a metal moments that are too large, or that the real one lacks, and can choose the wrong order."], "values": {"filled_shells": {"Ti 3d": {"electrons_per_atom": 2.9, "centre_eV": -1.19, "lower_mark_eV": -2.9, "upper_mark_eV": -0.3}, "Nb 4d": {"electrons_per_atom": 4.5, "centre_eV": -1.36, "lower_mark_eV": -2.8, "upper_mark_eV": -0.5}, "In 5s": {"electrons_per_atom": 1.2, "centre_eV": -5.97, "lower_mark_eV": -8.0, "upper_mark_eV": -2.8}, "In 5p": {"electrons_per_atom": 2.6, "centre_eV": -2.52, "lower_mark_eV": -5.8, "upper_mark_eV": -0.6}}, "states_at_the_fermi_level_per_eV_per_atom": 0.72, "mean_states_per_eV_per_atom_in_ranges_from_the_fermi_level": {"−1.5 to 0 eV": 1.23, "−0.3 to 0 eV": 0.87, "0 to 0.3 eV": 0.71, "0 to 1.5 eV": 0.99}, "shares_at_the_fermi_level_percent": {"Ti 3d": 75, "Nb 4d": 9, "In 5p": 9, "the rest": 7}, "states_at_the_fermi_level_per_eV_per_atom_of_its_element": {"Ti 3d": 0.87, "Nb 4d": 0.52, "In 5s": 0.013, "In 5p": 0.26}}, "structure": {"cell": {"a": 4.755, "c": 12.987}, "sites": [["Ti", "2a", 0, 0, 0], ["Ti", "8g", 0, 0.5, 0.115], ["Nb", "2b", 0, 0, 0.5], ["In", "4e", 0, 0, 0.2505]], "relaxed_in": "r²SCAN", "starting_structure": "a calculated one from the Alexandria database"}, "ground_state": {"method": "r²SCAN", "program": "our DFT code", "energy_above_hull_meV_per_atom": 17, "magnetic_order": "antiferromagnetic"}, "notes_on_the_results": {"notes": ["Within 1.5 eV of the Fermi level the density of states, per eV and atom and averaged over about 0.1 eV, is highest (1.88) at −0.75 eV. It stays above half of that from −1.18 to −0.23 eV. Within 1.5 eV of the Fermi level it is lowest (0.63) at +0.10 eV."]}, "run_times": {"this_property": ["Our DFT code, r²SCAN single point with density of states (16 atoms, 192 k-points, 980-point k-mesh for the density of states, spin-polarised): 72 s on 16 vCPUs (AMD EPYC)."]}}